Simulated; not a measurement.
{"formula": "Ca4Hg3Cd", "space_group": "R-3m", "property": "electric field gradients and quadrupole couplings", "method": {"name": "r²SCAN", "program": "dft", "known_error": "These runs use's own PAW data, which differ from the ground state's."}, "notes": ["The gradients are for atoms at rest. Vzz is the tensor's principal value of largest size. A coupling is the size of eQVzz/h, for the isotope's tabulated quadrupole moment Q (Stone, IAEA, INDC(NDS)-0833, 2021). A site's number counts its element's sites in the structure's order.", "Spin–orbit coupling is left out, which can move the gradients at and beside Hg. In our tests it moved some heavy elements' by next to nothing, and Bi's in Bi₂Se₃ by over half."], "caution": "Some of these results are doubtful; see the notes after them.", "structure": {"cell": {"a": 5.327, "c": 26.14}, "sites": [["Ca", "6c", 0, 0, 0.1231], ["Ca", "6c", 0, 0, 0.3733], ["Hg", "3a", 0, 0, 0], ["Hg", "6c", 0, 0, 0.247], ["Cd", "3b", 0, 0, 0.5]], "relaxed_in": "r²SCAN", "starting_structure": "a guess, made by putting other elements into another crystal's structure, and relaxing or resizing it with learned potentials"}, "values": {"sites": {"Ca1": {"Vzz_1e21_V_per_m2": 0.03}, "Ca2": {"Vzz_1e21_V_per_m2": -0.02}, "Hg1": {"Vzz_1e21_V_per_m2": 1.89, "asymmetry": 0.0, "Vzz_axis": "along c (towards a neighbouring Ca)", "isotope": "201Hg", "quadrupole_coupling_size_MHz": 17.7, "highest_NQR_line_MHz": 8.86}, "Hg2": {"Vzz_1e21_V_per_m2": 0.16, "asymmetry": 0.0, "Vzz_axis": "along c (towards a neighbouring Ca)", "isotope": "201Hg", "quadrupole_coupling_size_MHz": 1.54, "highest_NQR_line_MHz": 0.77}, "Cd": {"Vzz_1e21_V_per_m2": -0.77, "asymmetry": 0.0}}}, "ground_state": {"method": "r²SCAN", "program": "dft", "energy_above_hull_meV_per_atom": 1, "magnetic_order": "none"}, "notes_on_the_results": {"notes": ["At Hg2, a coarser mesh of k-points changes the gradient by 10%.", "At Ca1, Ca2 and Cd, a coarser mesh of k-points may change the gradient by up to a quarter, or by 0.04 × 10²¹ V/m² where it is small.", "We haven't compared a gradient at Hg1 and Hg2 with measurement, so the known error doesn't cover it.", "At Ca1 the asymmetry comes out as 0.00, and 43Ca's coupling and highest NQR line as 0.03 and 0.006 MHz. Only Vzz is given as a value, and it shows only that the gradient is near zero, since in a metal so small a one may be mostly the k-mesh's noise.", "At Ca2 the asymmetry comes out as 0.00, and 43Ca's coupling and highest NQR line as 0.018 and 0.004 MHz. Only Vzz is given as a value, and it shows only that the gradient is near zero, since in a metal so small a one may be mostly the k-mesh's noise."]}, "run_times": {"this_property": ["r²SCAN single point with electric field gradients (8 atoms, 2,048 k-points): 37 s on 4 vCPUs (Intel Xeon).", "r²SCAN single point with electric field gradients on a coarser k-mesh as a check (8 atoms, 864 k-points): 58 s on 4 vCPUs (Intel Xeon).", "Together these used 6.3 vCPU-minutes."]}}